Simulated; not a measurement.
{"subject": "A step of wet etching: the Si–O bond of Si(OH)₃–OAs(OH)₂, attacked in water by H₂F₃⁻, with 3 further water molecules", "context": "The cluster is a free molecule that stands for one site of arsenic-doped oxide, with no lattice to hold it. The etchant is met in concentrated HF. Clusters and etchants are crossed systematically, so this needn't be a workable etch, and one step's rate isn't a film's etch rate.", "cluster_smiles": "O[As](O)[O:2][Si:1](O)(O)O", "etchant_smiles": "[F-:3].F.F", "numbered_atoms": "1 is the centre, 2 leaves it, and 3 or an atom like it attacks. Protons on N, O, S and halogens are free to move, so the names are of the starting forms.", "total_charge": -1, "method": {"search": "A learned potential (OrbMol-v2), with a correction for the solvent that we fitted to DFT, searched at random for the complexes, intermediates and saddles, with protons passing directly or by way of the other molecules. It kept only paths on which the named etchant breaks the named bond, though a water may bind the centre too, and which leave the cluster's other bonds whole. So an attack by another of the molecules, on another bond or on a capping group may be faster. Most of that search ran on a quicker network that we taught to copy the potential, which then refined the lowest. All structures are closed shells, so no path by way of radicals, or of the solid's own electrons and holes, was searched.", "structures_and_vibrations": "B3LYP-D4 in PySCF, in a C-PCM continuum of water with SMD's radii (but at least 2 Å for metals), then converged the lowest candidates, followed each saddle downhill to both its ends by relaxations in short steps, and gave the vibrations, by differences of its forces. Its basis is def2-SVP on H to F, and def2-TZVP on heavier atoms without the main groups' f functions, with diffuse functions on N, chalcogens and halogens. Every structure, vibration and energy here is from DFT or beyond. ", "energies": "Final energies are single points by PySCF, in the def2-TZVPD basis with density fitting, in SMD's continuum of water at 25 °C, with SMD18's radii for Br and I and at least 2 Å for each metal. Elements past Kr have def2's scalar-relativistic core potentials, and there is no other relativity, no spin–orbit coupling and no counterpoise correction. The second continuum is C-PCM, with 1.2 times the van der Waals radii (1.32 Å for H, and at least 2.4 Å for metals) and no surface tensions. The values in a vacuum are on the same structures. There most ions with two or more negative charges don't bind their last electrons, which only the basis holds in. CCSD(T) is a composite estimate of its basis limit in a vacuum, with ωB97M-V's solvation energy added: Hartree–Fock in quadruple zeta, MP2's correlation extrapolated from triple and quadruple zeta (both by PySCF), and Psi4's DLPNO-CCSD(T) less its local MP2 in triple zeta, with its normal cut-offs, but for a tight one on pairs and looser ones on triples. The bases are jun-cc-pV(n+d)Z for H, B to F and Al to Cl, cc-pwCVnZ for the d block, and aug-cc-pwCVnZ less its highest diffuse shell for the heavier p block, with core potentials from Cu on. The d block's outer cores and the heavier p block's d shells are correlated, and other cores are frozen. On 14 small reactions of ours, the local approximation was 0.014 eV (0.6% of their mean size) from canonical CCSD(T) on average, and at most 0.04 eV (3%), and bound every complex a little too weakly.", "charges_and_bond_orders": "Charges, Wiberg's bond orders (both in intrinsic atomic orbitals) and frontier levels are ωB97M-V's in SMD. Atoms are numbered by their lines in that point's own structure, and angles are in degrees.", "free_energies": "A free energy adds to each method's energy the zero-point and thermal terms of a rigid rotor and harmonic oscillator, with Grimme's free-rotor entropy for soft modes, at 1 mol/L. Each state is the lowest arrangement that was found for it, with no symmetry number or entropy of conformers, so values are for one bond. Changes of conformer and of hydrogen bonds, the moves of protons away from an intermediate's centre or within the reactants' and products' complexes, and a metal's uptake of water are all taken to be fast.", "barriers_and_rates": "The barrier is the largest rise in free energy along the path, from the separate reactants, their complex, or any intermediate that is reached before that rise's top. B3LYP-D4, with estimated thermal terms, judges which minima off the path are so reached. But where such a minimum seemed deep enough to raise the barrier, and its way in lay within about 30 kJ/mol of that top, ωB97M-V at 25 °C settles it for all methods. Every method's barrier is along the path that is lowest by ωB97M-V, which needn't be its own lowest. Rates are Eyring's, with no tunnelling or recrossing. The continuum is that of pure water at 25 °C at every temperature, which is a rough stand-in for a hot or concentrated bath, and its own entropy is counted in the energy. Bringing molecules together costs a gas's entropy here, so a barrier from the separate reactants probably grows too fast with temperature, by roughly 15 kJ/mol in 100 K, and these rates give no reliable activation energy."}, "known_errors": "These calculations missed their check against measurements, in every method. On 31 measured rates of molecules in water, ωB97M-V's barriers are 13 kJ/mol (17%) off on average, which is over a hundredfold in rate. It orders 49 of 53 clearly different pairs of molecules' rates rightly, but its differences are about as far off as the measured ones are large. Against 19 etch rates of Si, Ge and their compounds, each taken as one site's barrier, it's 27 kJ/mol (30%) off, and orders only 16 of 21 clear pairs rightly, so it doesn't predict selectivities. Its 22 activation energies are 30 kJ/mol (51%) too low on average. No molecule tested an oxidation, fluoride's attack on Si, or any bond of Si or Ge but Si–O, and nothing tested HfO₂, ZrO₂, a low-k film or any III–V compound but AlN. For Si–O bonds, ωB97M-V's barriers are 13 kJ/mol (19%) too high on average for four methylsiloxanes with H₃O⁺ and OH⁻, but 30 (30%) too low against six etch rates of silica. In our own tests, three new searches in place of the one, with an earlier and less thorough way of following them up, moved 102 barriers by 4 kJ/mol (6%) on average, 13 of them by over 10, and by at most 26. Converging and vibrating the structures again in a triple-zeta basis on every atom moved 21 smaller cases' barriers by 1.2 kJ/mol (1.4%) on average, and by at most 4. The forces leave out the grid's response. Adding it, on a finer grid, moved 34 structures' free energies by 0.3 kJ/mol on average (0.4% of a typical barrier), and by at most 3.", "separate_reactants": {"about": "The zero of every level is the cluster alone at 1 mol/L, and the etchant together with its waters at 1 mol/L, each in the continuum.", "cluster": {"centre": "Si5", "centre's_charge": 1.93, "centre's_neighbours": [{"atoms": "Si5–O4", "group": "O(As), which leaves", "length_ang": 1.64, "bond_order": 0.74, "charge": -0.97, "hydrogen_bonds_accepted": 0}, {"atoms": "Si5–O6", "group": "OH", "length_ang": 1.634, "bond_order": 0.75, "charge": -0.92, "hydrogen_bonds_accepted": 0, "angle_from_the_leaving_atom": 111}, {"atoms": "Si5–O7", "group": "OH", "length_ang": 1.636, "bond_order": 0.74, "charge": -0.92, "hydrogen_bonds_accepted": 0, "angle_from_the_leaving_atom": 112}, {"atoms": "Si5–O8", "group": "OH", "length_ang": 1.639, "bond_order": 0.75, "charge": -0.94, "hydrogen_bonds_accepted": 0, "angle_from_the_leaving_atom": 108}], "highest_filled_eV": -10.252, "lowest_empty_eV": 0.739}, "etchant_with_its_waters": {"molecules": "HF₂⁻ + HF + 3 H₂O", "highest_filled_eV": -11.493}}, "mechanism": "associative: the centre takes a new group, and the bond breaks afterwards", "lowest_path_found": [{"point": "the reactants' complex", "molecules": "AsSiH₅O₆ + HF₂⁻ + HF + 3 H₂O", "free_energy_at_25_C_kJ_per_mol": {"ωB97M-V": 3.4, "PBE0-D3(BJ)": -2.3, "r²SCAN-D4": -8.5, "LC-ωPBE-D3(BJ)": 5.3, "ωB97M-V in C-PCM": 3.9}, "energy_without_thermal_terms_by_ωB97M-V_kJ_per_mol": -65.6, "centre": "Si5", "centre's_charge": 1.92, "centre's_neighbours": [{"atoms": "Si5–O4", "group": "O(As), which leaves", "length_ang": 1.624, "bond_order": 0.76, "charge": -0.97, "hydrogen_bonds_accepted": 0}, {"atoms": "Si5–O6", "group": "OH", "length_ang": 1.642, "bond_order": 0.74, "charge": -0.92, "hydrogen_bonds_accepted": 0, "angle_from_the_leaving_atom": 104}, {"atoms": "Si5–O7", "group": "OH", "length_ang": 1.629, "bond_order": 0.77, "charge": -0.94, "hydrogen_bonds_accepted": 0, "angle_from_the_leaving_atom": 114}, {"atoms": "Si5–O8", "group": "OH", "length_ang": 1.642, "bond_order": 0.73, "charge": -0.91, "hydrogen_bonds_accepted": 1, "angle_from_the_leaving_atom": 111}]}, {"point": "saddle 1", "what": "Between the two ends of its descents, Si5–F10 forms and H22 moves from F11 to O14.", "unstable_mode_per_cm": "168i", "that_mode_mostly_changes": ["Si5–F10"], "free_energy_at_25_C_kJ_per_mol": {"ωB97M-V": 51.4, "PBE0-D3(BJ)": 51.9, "r²SCAN-D4": 40.5, "LC-ωPBE-D3(BJ)": 55.8, "ωB97M-V in C-PCM": 47.1}, "energy_without_thermal_terms_by_ωB97M-V_kJ_per_mol": -20.3, "centre": "Si5", "centre's_charge": 1.9, "centre's_neighbours": [{"atoms": "Si5–O4", "group": "O(As), which leaves", "length_ang": 1.656, "bond_order": 0.68, "charge": -0.97, "hydrogen_bonds_accepted": 0}, {"atoms": "Si5–O6", "group": "OH", "length_ang": 1.648, "bond_order": 0.74, "charge": -0.92, "hydrogen_bonds_accepted": 0, "angle_from_the_leaving_atom": 102}, {"atoms": "Si5–O7", "group": "OH", "length_ang": 1.652, "bond_order": 0.71, "charge": -0.89, "hydrogen_bonds_accepted": 1, "angle_from_the_leaving_atom": 100}, {"atoms": "Si5–O8", "group": "OH", "length_ang": 1.66, "bond_order": 0.7, "charge": -0.88, "hydrogen_bonds_accepted": 1, "angle_from_the_leaving_atom": 97}, {"atoms": "Si5–F10", "group": "F", "length_ang": 2.29, "bond_order": 0.19, "charge": -0.72, "hydrogen_bonds_accepted": 1, "angle_from_the_leaving_atom": 174}], "other_changing_bonds": [{"atoms": "F11–H22", "length_ang": 1.092, "bond_order": 0.46}, {"atoms": "O14–H22", "length_ang": 1.27, "bond_order": 0.37}]}, {"point": "intermediate 1", "what": "an adduct", "molecules": "AsSiH₅O₆F⁻ + 2 F⁻ + 2 H₃O⁺ + H₂O", "free_energy_at_25_C_kJ_per_mol": {"ωB97M-V": 34.0, "PBE0-D3(BJ)": 31.3, "r²SCAN-D4": 14.1, "LC-ωPBE-D3(BJ)": 35.7, "ωB97M-V in C-PCM": 35.1}, "energy_without_thermal_terms_by_ωB97M-V_kJ_per_mol": -59.4, "centre": "Si5", "centre's_charge": 1.9, "centre's_neighbours": [{"atoms": "Si5–O4", "group": "O(As), which leaves", "length_ang": 1.719, "bond_order": 0.58, "charge": -0.99, "hydrogen_bonds_accepted": 0}, {"atoms": "Si5–O6", "group": "OH", "length_ang": 1.677, "bond_order": 0.7, "charge": -0.92, "hydrogen_bonds_accepted": 0, "angle_from_the_leaving_atom": 93}, {"atoms": "Si5–O7", "group": "OH", "length_ang": 1.702, "bond_order": 0.63, "charge": -0.86, "hydrogen_bonds_accepted": 1, "angle_from_the_leaving_atom": 91}, {"atoms": "Si5–O8", "group": "OH", "length_ang": 1.699, "bond_order": 0.64, "charge": -0.86, "hydrogen_bonds_accepted": 1, "angle_from_the_leaving_atom": 89}, {"atoms": "Si5–F10", "group": "F", "length_ang": 1.753, "bond_order": 0.47, "charge": -0.67, "hydrogen_bonds_accepted": 0, "angle_from_the_leaving_atom": 176}]}, {"point": "saddle 2", "what": "Between the two ends of its descents, H19 moves from O13 to O4.", "unstable_mode_per_cm": "659i", "that_mode_mostly_changes": ["O13–H19", "O4–H19"], "free_energy_at_25_C_kJ_per_mol": {"ωB97M-V": 41.2, "PBE0-D3(BJ)": 35.7, "r²SCAN-D4": 18.5, "LC-ωPBE-D3(BJ)": 41.2, "ωB97M-V in C-PCM": 48.2}, "energy_without_thermal_terms_by_ωB97M-V_kJ_per_mol": -43.4, "centre": "Si5", "centre's_charge": 1.91, "centre's_neighbours": [{"atoms": "Si5–O4", "group": "OH(As), which leaves", "length_ang": 1.82, "bond_order": 0.47, "charge": -0.85, "hydrogen_bonds_accepted": 0}, {"atoms": "Si5–O6", "group": "OH", "length_ang": 1.669, "bond_order": 0.7, "charge": -0.92, "hydrogen_bonds_accepted": 0, "angle_from_the_leaving_atom": 89}, {"atoms": "Si5–O7", "group": "OH", "length_ang": 1.694, "bond_order": 0.64, "charge": -0.86, "hydrogen_bonds_accepted": 1, "angle_from_the_leaving_atom": 88}, {"atoms": "Si5–O8", "group": "OH", "length_ang": 1.67, "bond_order": 0.71, "charge": -0.92, "hydrogen_bonds_accepted": 0, "angle_from_the_leaving_atom": 91}, {"atoms": "Si5–F10", "group": "F", "length_ang": 1.715, "bond_order": 0.5, "charge": -0.66, "hydrogen_bonds_accepted": 0, "angle_from_the_leaving_atom": 178}], "other_changing_bonds": [{"atoms": "O4–H19", "length_ang": 1.19, "bond_order": 0.44}, {"atoms": "O13–H19", "length_ang": 1.231, "bond_order": 0.4}]}, {"point": "intermediate 2", "what": "an adduct", "molecules": "AsSiH₆O₆F + HF₂⁻ + 3 H₂O", "free_energy_at_25_C_kJ_per_mol": {"ωB97M-V": 17.2, "PBE0-D3(BJ)": 25.6, "r²SCAN-D4": 13.1, "LC-ωPBE-D3(BJ)": 27.6, "ωB97M-V in C-PCM": 21.5}, "energy_without_thermal_terms_by_ωB97M-V_kJ_per_mol": -61.9, "centre": "Si5", "centre's_charge": 1.92, "centre's_neighbours": [{"atoms": "Si5–O4", "group": "OH(As), which leaves", "length_ang": 1.948, "bond_order": 0.36, "charge": -0.79, "hydrogen_bonds_accepted": 0}, {"atoms": "Si5–O6", "group": "OH", "length_ang": 1.661, "bond_order": 0.72, "charge": -0.93, "hydrogen_bonds_accepted": 0, "angle_from_the_leaving_atom": 89}, {"atoms": "Si5–O7", "group": "OH", "length_ang": 1.672, "bond_order": 0.69, "charge": -0.92, "hydrogen_bonds_accepted": 0, "angle_from_the_leaving_atom": 84}, {"atoms": "Si5–O8", "group": "OH", "length_ang": 1.657, "bond_order": 0.73, "charge": -0.94, "hydrogen_bonds_accepted": 0, "angle_from_the_leaving_atom": 89}, {"atoms": "Si5–F10", "group": "F", "length_ang": 1.687, "bond_order": 0.51, "charge": -0.65, "hydrogen_bonds_accepted": 0, "angle_from_the_leaving_atom": 178}]}, {"point": "saddle 3", "what": "Between the two ends of its descents, Si5–O4 breaks and H21 moves from F11 to F9.", "unstable_mode_per_cm": "124i", "that_mode_mostly_changes": ["O4–Si5"], "free_energy_at_25_C_kJ_per_mol": {"ωB97M-V": 14.4, "PBE0-D3(BJ)": 26.1, "r²SCAN-D4": 12.7, "LC-ωPBE-D3(BJ)": 26.2, "ωB97M-V in C-PCM": 16.0}, "energy_without_thermal_terms_by_ωB97M-V_kJ_per_mol": -54.1, "note": "By ωB97M-V, with the thermal terms, it lies under a neighbouring minimum, and so is no barrier from that side.", "centre": "Si5", "centre's_charge": 1.94, "centre's_neighbours": [{"atoms": "Si5–O4", "group": "OH(As), which leaves", "length_ang": 2.268, "bond_order": 0.21, "charge": -0.8, "hydrogen_bonds_accepted": 0}, {"atoms": "Si5–O6", "group": "OH", "length_ang": 1.653, "bond_order": 0.71, "charge": -0.92, "hydrogen_bonds_accepted": 0, "angle_from_the_leaving_atom": 79}, {"atoms": "Si5–O7", "group": "OH", "length_ang": 1.638, "bond_order": 0.76, "charge": -0.93, "hydrogen_bonds_accepted": 0, "angle_from_the_leaving_atom": 85}, {"atoms": "Si5–O8", "group": "OH", "length_ang": 1.632, "bond_order": 0.77, "charge": -0.94, "hydrogen_bonds_accepted": 0, "angle_from_the_leaving_atom": 84}, {"atoms": "Si5–F10", "group": "F", "length_ang": 1.655, "bond_order": 0.55, "charge": -0.63, "hydrogen_bonds_accepted": 0, "angle_from_the_leaving_atom": 178}], "other_changing_bonds": [{"atoms": "F9–H21", "length_ang": 1.166, "bond_order": 0.39}, {"atoms": "F11–H21", "length_ang": 1.121, "bond_order": 0.43}]}, {"point": "the products' complex", "molecules": "SiH₃O₃F + AsH₃O₃ + HF₂⁻ + 3 H₂O", "free_energy_at_25_C_kJ_per_mol": {"ωB97M-V": -4.9, "PBE0-D3(BJ)": -7.7, "r²SCAN-D4": -14.6, "LC-ωPBE-D3(BJ)": 4.4, "ωB97M-V in C-PCM": -3.1}, "energy_without_thermal_terms_by_ωB97M-V_kJ_per_mol": -81.8, "centre": "Si5", "centre's_charge": 1.99, "centre's_neighbours": [{"atoms": "Si5–O4", "group": "OH(As), which leaves", "length_ang": 3.492, "bond_order": 0, "charge": -0.83, "hydrogen_bonds_accepted": 1}, {"atoms": "Si5–O6", "group": "OH", "length_ang": 1.627, "bond_order": 0.76, "charge": -0.93, "hydrogen_bonds_accepted": 1}, {"atoms": "Si5–O7", "group": "OH", "length_ang": 1.625, "bond_order": 0.77, "charge": -0.94, "hydrogen_bonds_accepted": 0}, {"atoms": "Si5–O8", "group": "OH", "length_ang": 1.623, "bond_order": 0.77, "charge": -0.94, "hydrogen_bonds_accepted": 0}, {"atoms": "Si5–F10", "group": "F", "length_ang": 1.605, "bond_order": 0.63, "charge": -0.58, "hydrogen_bonds_accepted": 0}]}], "barrier": {"at_25_C_kJ_per_mol": {"ωB97M-V": 51.4, "PBE0-D3(BJ)": 54.2, "r²SCAN-D4": 49.0, "LC-ωPBE-D3(BJ)": 55.8, "ωB97M-V in C-PCM": 48.2}, "range_over_the_methods_kJ_per_mol": 7.6, "that_range_as_percent_of_ωB97M-V's_barrier": 15, "by_ωB97M-V_it_runs": "from the separate reactants to saddle 1", "its_parts_by_ωB97M-V_kJ_per_mol": {"energy_in_a_vacuum": -122.5, "the_continuum": 102.2, "zero_point_energy": 10.8, "thermal_enthalpy": -3.9, "minus_T_times_entropy": 64.8}, "the_same_rise_by_the_structures'_B3LYP-D4_kJ_per_mol": 51.3}, "rates": [{"celsius": 25, "barrier_by_ωB97M-V_kJ_per_mol": 51.4, "log10_of_the_rate_per_second_with_1_mol_per_L_of_etchant": {"ωB97M-V": 3.8, "PBE0-D3(BJ)": 3.3, "r²SCAN-D4": 4.2, "LC-ωPBE-D3(BJ)": 3.0, "ωB97M-V in C-PCM": 4.3}, "log10_of_the_dilute_rate_constant_from_the_separate_reactants_by_ωB97M-V_L_per_mol_s": 3.8}, {"celsius": 80, "barrier_by_ωB97M-V_kJ_per_mol": 63.6, "log10_of_the_rate_per_second_with_1_mol_per_L_of_etchant": {"ωB97M-V": 3.5, "PBE0-D3(BJ)": 3.4, "r²SCAN-D4": 5.1, "LC-ωPBE-D3(BJ)": 2.8, "ωB97M-V in C-PCM": 3.7}}], "net_reaction": {"about": "That bond's reaction with the neutral reagent, between separate molecules in the continuum with no explicit water, each at 1 mol/L but for water, which is pure. Against eight measured equilibria, ωB97M-V's net reactions are 28 kJ/mol (109%) too favourable for the four in which HF replaces a borate's OH, and 6 (47%) off on average for the rest. Against the NBS tables (Wagman et al., J. Phys. Chem. Ref. Data 11, Suppl. 2, 1982), ωB97M-V in SMD hydrates a lone HF 14 kJ/mol (43%) too weakly, and a water 4 kJ/mol (16%) too strongly, which by itself makes the side with HF too high.", "smiles": "F + O[As](O)O[Si](O)(O)O >> O[As](O)O + O[Si](O)(O)F", "free_energy_at_25_C_kJ_per_mol": {"ωB97M-V": -41.3, "PBE0-D3(BJ)": -40.8, "r²SCAN-D4": -45.8, "LC-ωPBE-D3(BJ)": -39.8, "CCSD(T)": -42.5, "ωB97M-V in C-PCM": -38.4}, "energy_without_thermal_terms_by_ωB97M-V_kJ_per_mol": -22.5}, "other_saddles_or_held_points": {"about": "These are the structures' own B3LYP-D4 energies, with no thermal terms, above the reactants' complex. None is on the paths above.", "list": [{"between": ["intermediate 1", "an adduct"], "is_a_saddle": true, "energy_kJ_per_mol": 47.4, "changing_bonds_ang": ["O–H 1.49", "F–H 1.10", "F–H 1.19", "O–H 1.04", "O–H 1.20", "O–H 1.22"]}, {"between": ["the reactants' complex", "an adduct"], "is_a_saddle": true, "energy_kJ_per_mol": 66.3, "changing_bonds_ang": ["Si–F 2.37", "O–H 1.38", "F–H 1.08", "F–H 1.02", "O–H 1.29"]}]}, "starts_in_the_search": 9250, "series": ["Si(OH)₃ bound to a glass's dopant through O, in which what changes is the group that leaves", "Si(OH)₃–OAs(OH)₂ with each etchant"], "structures_ang": {"the separate cluster": ["O 0.049 -1.047 -2.097", "As 0.842 -1.771 -0.640", "O -0.822 -2.113 0.030", "O 1.119 -0.210 0.265", "Si 0.146 1.075 0.567", "O 0.611 1.853 1.927", "O 0.305 2.257 -0.554", "O -1.400 0.542 0.675", "H 0.718 -0.869 -2.780", "H -0.749 -2.707 0.797", "H 0.531 1.386 2.773", "H 0.147 2.025 -1.481", "H -1.497 -0.423 0.518"], "the reactants' complex": ["O 2.658 -0.741 2.241", "As 0.933 -1.197 2.126", "O 0.184 0.445 1.885", "O 1.002 -1.699 0.375", "Si 0.167 -1.689 -1.018", "O 1.158 -2.433 -2.094", "O -1.224 -2.535 -0.964", "O -0.173 -0.153 -1.487", "F 1.063 1.804 -0.249", "F -0.557 3.483 -0.576", "F -2.897 -1.943 0.974", "O 3.493 0.797 0.162", "O -2.439 1.392 -1.021", "O -2.442 0.321 1.409", "H 2.973 -0.193 1.468", "H 0.579 0.972 1.142", "H 0.881 -2.472 -3.021", "H -1.885 -2.323 -0.257", "H 0.374 0.578 -1.101", "H 0.166 2.790 -0.431", "H 2.640 1.227 -0.079", "H -1.469 0.380 1.639", "H 3.720 0.243 -0.600", "H -1.735 0.775 -1.325", "H -1.966 2.241 -0.920", "H -2.517 0.782 0.520", "H -2.686 -0.851 1.201"], "saddle 1": ["O -1.727 -2.283 -1.107", "As -1.413 -0.954 -2.358", "O -3.032 -0.177 -2.287", "O -0.654 0.091 -1.134", "Si 0.810 0.808 -0.839", "O 1.249 1.309 -2.346", "O 1.646 -0.468 -0.206", "O 0.266 1.936 0.251", "F -3.678 0.687 0.228", "F 2.716 1.993 -0.382", "F -1.039 -1.187 2.718", "O 4.188 0.198 0.618", "O -1.876 1.139 1.726", "O 0.029 -2.282 0.918", "H 1.002 2.473 0.590", "H -3.259 0.117 -1.372", "H 2.089 1.796 -2.307", "H 2.563 -0.336 0.134", "H -1.093 1.477 1.219", "H 3.749 1.036 0.284", "H -1.867 -3.132 -1.560", "H -0.544 -1.698 1.889", "H 4.254 0.304 1.579", "H -1.576 0.287 2.132", "H -2.873 0.879 0.877", "H -0.639 -2.360 0.182", "H 0.709 -1.652 0.553"], "intermediate 1": ["O -0.423 -2.152 -1.322", "As -0.188 -0.602 -2.310", "O -1.912 -0.086 -2.388", "O 0.277 0.429 -0.947", "Si 1.644 1.408 -0.591", "O 1.821 1.905 -2.184", "O 2.516 0.057 -0.035", "O 0.686 2.267 0.519", "F -2.946 0.520 -0.020", "F 3.002 2.416 -0.127", "F -0.462 -1.253 2.299", "O -2.426 -2.051 0.534", "O -1.291 1.026 1.652", "O 1.201 -2.011 0.695", "H 1.167 2.927 1.039", "H -2.277 0.155 -1.492", "H 2.569 2.504 -2.320", "H 3.386 0.257 0.342", "H -0.523 1.528 1.215", "H -1.788 -1.887 1.263", "H -1.232 -2.113 -0.737", "H 0.516 -1.685 1.428", "H -2.766 -1.148 0.329", "H -0.927 0.116 1.945", "H -2.031 0.833 0.897", "H 0.627 -2.159 -0.136", "H 1.781 -1.202 0.450"], "saddle 2": ["O -0.473 -1.777 -1.300", "As -0.351 -0.166 -2.152", "O -2.045 0.371 -2.056", "O 0.304 0.790 -0.700", "Si 1.913 1.619 -0.512", "O 2.178 1.416 -2.147", "O 2.343 0.392 0.573", "O 1.174 2.993 0.084", "F -3.258 0.310 0.213", "F 3.443 2.362 -0.290", "F -0.516 -1.628 2.356", "O -2.453 -2.183 0.483", "O -1.041 0.711 1.311", "O 1.196 -1.907 0.706", "H 0.207 2.971 0.065", "H -2.496 0.332 -1.155", "H 3.036 1.748 -2.448", "H 3.230 0.484 0.954", "H -0.348 0.726 0.293", "H -1.844 -2.094 1.249", "H -1.277 -1.889 -0.709", "H 0.460 -1.813 1.493", "H -2.883 -1.292 0.417", "H -0.843 -0.139 1.792", "H -1.983 0.603 0.946", "H 0.638 -1.921 -0.140", "H 1.691 -1.017 0.672"], "intermediate 2": ["O -0.698 2.061 0.932", "As 0.973 1.509 1.341", "O 0.677 0.596 2.853", "O 0.891 -0.003 0.226", "Si 2.159 -1.480 0.141", "O 2.022 -1.462 -1.514", "O 3.184 -0.416 0.924", "O 1.111 -2.405 1.029", "F -1.145 -1.351 2.275", "F 3.308 -2.714 0.084", "F -2.462 0.040 1.028", "O -2.570 -0.858 -1.500", "O -0.610 2.964 -1.694", "O -0.184 0.286 -2.131", "H -1.375 1.336 0.972", "H -0.002 -0.112 2.746", "H 1.369 -0.861 -1.914", "H -2.608 -0.527 -0.572", "H 0.298 -1.973 1.356", "H -1.470 3.315 -1.968", "H -1.805 -0.700 1.667", "H -3.355 -0.492 -1.934", "H -1.076 -0.129 -2.013", "H 0.400 0.177 -0.641", "H -0.712 2.745 -0.737", "H -0.349 1.260 -2.145", "H 4.028 -0.807 1.190"], "saddle 3": ["O 2.343 1.299 1.542", "As 1.134 0.027 1.968", "O -0.230 1.058 2.547", "O 0.498 -0.282 0.274", "Si 1.653 -0.934 -1.566", "O 2.673 -1.444 -0.368", "O 1.634 0.656 -1.957", "O 0.323 -1.831 -1.865", "F -0.780 3.085 0.753", "F 2.533 -1.415 -2.883", "F 1.194 2.861 -0.377", "O -2.970 -1.085 1.107", "O -1.856 0.936 -0.368", "O -1.293 -2.948 0.003", "H 1.997 1.920 0.859", "H -0.431 1.810 1.941", "H 3.500 -1.839 -0.682", "H 1.356 1.331 -1.305", "H -0.257 -2.134 -1.121", "H -0.358 0.172 0.056", "H 0.221 3.003 0.162", "H -3.900 -1.225 0.876", "H -2.688 -0.298 0.584", "H -1.624 1.830 -0.022", "H -2.015 1.044 -1.318", "H -0.744 -3.287 0.727", "H -1.913 -2.308 0.433"], "the products' complex": ["O 0.318 1.499 1.560", "As 1.770 2.118 0.655", "O 3.049 1.027 1.390", "O 1.684 1.029 -0.788", "Si 1.376 -2.028 0.873", "O 0.004 -1.341 1.415", "O 1.659 -1.679 -0.690", "O 2.587 -1.608 1.868", "F -2.126 -1.560 0.026", "F 1.273 -3.628 0.948", "F -3.641 0.150 0.443", "O -1.320 -1.135 -2.484", "O -1.939 2.311 0.085", "O -0.542 1.498 -2.172", "H 0.215 0.518 1.528", "H 3.512 1.506 2.098", "H -0.837 -1.432 0.873", "H -1.644 -1.345 -1.574", "H 2.846 -0.653 1.801", "H -2.601 1.606 0.232", "H -2.974 -0.626 0.263", "H -2.091 -1.252 -3.058", "H -0.852 0.575 -2.338", "H 0.872 1.255 -1.340", "H -1.188 2.070 0.672", "H -1.111 1.823 -1.433", "H 1.702 -0.699 -0.853"]}, "run_times": ["search by a learned potential (OrbMol-v2) plus a model of solvation (27 atoms): 840 s on 32 vCPUs (Intel Xeon).", "convergence of saddles, with the descents to their ends, by B3LYP-D4 in C-PCM water, in PySCF, 5 runs (27 atoms): 610 to 1,178 s each on 16 vCPUs (AMD EPYC, Intel Xeon).", "relaxation of the lowest candidates by B3LYP-D4 in C-PCM water, in PySCF, 7 runs (27 atoms): 400 to 1,015 s each on 16 vCPUs (AMD EPYC, Intel Xeon).", "vibrations by B3LYP-D4 in C-PCM water, in PySCF, 8 runs (27 atoms): 681 to 1,304 s each on 32 vCPUs (AMD EPYC, Intel Xeon).", "def2-TZVPD single points in PySCF, in four functionals in SMD water, and in ωB97M-V also in C-PCM and a vacuum, 12 runs (27 atoms): 718 to 1,010 s each on 8 vCPUs (AMD EPYC, Intel Xeon).", "search by a learned potential (OrbMol-v2) plus a model of solvation, 2 runs (13 to 14 atoms): 99 to 416 s each on 16 vCPUs (AMD EPYC, Intel Xeon).", "relaxation of the lowest candidates by B3LYP-D4 in C-PCM water, in PySCF, 5 runs (2 to 14 atoms): 12 to 350 s each on 4 vCPUs (AMD EPYC).", "vibrations by B3LYP-D4 in C-PCM water, in PySCF (13 atoms): 223 s on 16 vCPUs (AMD EPYC).", "vibrations by B3LYP-D4 in C-PCM water, in PySCF, 4 runs (2 to 14 atoms): 7 to 177 s each on 4 vCPUs (AMD EPYC).", "search by a learned potential (OrbMol-v2) plus a model of solvation, 3 runs (2 to 8 atoms): 11 to 149 s each on 4 vCPUs (AMD EPYC).", "def2-TZVPD single points in PySCF, in four functionals in SMD water, and in ωB97M-V also in C-PCM and a vacuum, 5 runs (2 to 14 atoms): 11 to 234 s each on 4 vCPUs (AMD EPYC)."]}